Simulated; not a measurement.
{"series": "Guests put into the same voids of amorphous TiN, in which only the guest changes", "guest": "Be", "host": "amorphous TiN", "what": "One extra Be atom, put in turn into each cell's roomiest void and the roomiest that lies 4.5 Å or more from that, and the lowest way that was found out of the place in which it comes to rest. That can be the site of a host atom, which it has pushed away. These are single hops, often uphill or with neighbours moving too, and not a path across the film.", "method": "Plane-wave PAW DFT in our DFT code, in neutral cells at the host's own lattice, with a Gaussian smearing of 0.1 eV and no vibrational terms. r²SCAN relaxed the atoms to about 0.025 eV/Å, and ran climbing-image elastic bands to 0.06, at the one k-point (¼, ¼, ¼) and without the program's default test that a top has only one unstable direction. Its energies are single points with a search for lower electronic states, on a shifted 2×2×2 mesh, with a smooth cutoff centred on 510 eV, and are extrapolated to no smearing. PBEsol and RPBE have the same structures, scaled to the host's volume in that functional, with no relaxation or search of their own, so a very low barrier can come out negative. They start from r²SCAN's state, or for a foreign guest from V to Ni afresh, with a moment on it.", "search": "The learned potential PET-MAD-S 1.6 let the guest fall, up to six times, to any lower state that it found within 2 Å or behind a barrier under 0.3 eV. It then pulled it in up to 16 directions until it rested in a well 2 Å or more away, and relaxed up to six of those paths. r²SCAN ran up to four of the lowest. From r²SCAN's start, another learned potential then made bands to up to 32 points around the guest, and r²SCAN ran up to three of the lowest. Where r²SCAN met a lower start, both searches proposed again from there, for up to six rounds in all. r²SCAN's lowest band from the last start that moves the guest 1.8 Å or more is given, with any that ends in a well preferred.", "definitions": "The solution energy is the cell's with the guest, less the host's and that of an atom of the guest's element. Where the host relaxed to a lower state once the guest was taken out, that state is the reference (host_settled_by_eV). The barrier is the path's top over its start, and the top over the element is the sum of those two. Any settling of the glass along the path counts in its top and end. Where the guest's resting place includes the chief moves of a still lower state, which the same cell reached once a guest was taken out in another run, that one is the reference (host_settled_in_another_run_by_eV). An element's reference is its crystal, relaxed in each functional: hexagonal close-packed Be. A rate is (kT/h) exp(−barrier/kT), with that prefactor assumed, for a guest that is already at the start. It ignores the hop back, and so is no rate of diffusion. Neighbours lie within 0.45 Å of the sum of the two covalent radii. Charges and volumes are Bader's, and are null where the program warned of unstable basins at or beside the guest, and for Be, whose charges proved erratic. Moments are Hirshfeld's, and in a host that is otherwise no magnet a small one on the cell alone may be an artefact. atoms_near lists those within 3.6 Å of the guest, by their x, y and z from it in Å. band is at the one k-point, and gives each image's distance of the guest from its start in Å, and its energy in eV. Of the other bands, an unfinished one was usually stopped as too high, so its top is no saddle, and one to no well ends under 0.05 eV below its top. band's_warnings are the program's own codes. estimated_change_at_a_relaxed_volume_eV comes from the pressures and the bulk modulus, and isn't included in any value.", "lab_check": "This missed its check. It rests on three loose measurements of Cu's activation energy, with a mark of 25% on average. The last probably includes the energy of solution, and our mean top over the element is 58% under it. We found no value that we could use for amorphous Ta–N, Ta–Si–N, Ti–Si–N, W–N or a carbide. In 32 scored cases in metallic glasses the same barrier was on average 53% off, and too low in all. So these single hops' barriers and rates shouldn't be taken for those of long-range diffusion. No solution energy was checked.", "known_errors": "Sites differ, so in nitrides and carbides a case's mean solution energy has a standard error of about 0.24 eV (34% of its typical size), and its mean barrier one of 0.23 eV (18%). In other hosts those are 0.16 eV (26%) and 0.18 eV (16%). A missed path leaves a barrier too high, and a missed site leaves a solution energy too high and usually its barrier too low. A settling of the glass that no run exposed counts as binding, and leaves a solution energy too low. The later rounds of the search lowered the first round's top by over 0.1 eV in 161 of 791 voids. In 5% of hops the motion across the top is chiefly the host's, so the barrier of the guest's own step may differ. In 15 cases, a search twice as hard from another seed moved 90 solution energies by a mean of 0.24 eV (31% of their mean size): 22 down and 14 up by over 0.1 eV, and at worst by 2.0. It moved 88 barriers by a mean of 0.29 eV (22% of their mean size): 22 down and 24 up by over 0.1 eV, and at worst by 2.5. It moved those 15 cases' mean barriers by a mean of 0.16 eV (12% of their mean size). Going from the one k-point to the mesh moved 1309 barriers of voids and vacancies by a mean of 0.05 eV (5% of their mean size), and a 3×3×3 mesh then moved 16 voids' barriers by a mean of 0.02 eV (1% of their mean size). VASP's r²SCAN, on the same structures, differed from 23 barriers by a mean of 0.005 eV (0.5% of their mean size). The test of a top's order left 13 voids' barriers unchanged, 12 of them in metallic glasses. Three more, in trial cells of nitrides, gave no comparison, as the repeat found a lower start. No larger cell was tried.", "the_host": {"cells": "2 periodic cells with no surface, chosen from four or five for a low energy and no strong Bragg peak, though so small a cell can be partly ordered or demixed. Learned potentials quenched them from the melt (PET-MAD-S 1.6 at about 700 and 2000 K/ps), with springs to keep hot anions from pairing. The learned PET-MAD-S 1.6 annealed each briefly and kept whichever of 340 or more local disturbances, swaps of unlike atoms among them, lowered it, and r²SCAN relaxed it to about zero stress. Such a glass can still settle further, and a deposited film can be more porous, less pure or crystalline.", "atoms_in_a_cell": {"N": 60, "Ti": 60}, "in_r²SCAN_without_spin": {"density_g_cm3": 4.77, "one_cell's_rough_bulk_modulus_GPa": 200, "states_at_the_Fermi_level_per_eV_and_atom": 0.4, "mean_Bader_charges_e": {"N": -1.73, "Ti": 1.73}}}, "over_the_voids": {"solution_energy_eV": {"count": 4, "mean": {"r²SCAN": -0.22, "PBEsol": -0.48, "RPBE": -0.17}, "r²SCAN's_range": [-0.9, 0.6], "r²SCAN's_standard_error": 0.35, "methods'_agreement_beyond_0.05_eV": {"on_each_member's_sign": {"agree": 3, "disagree": 1}, "on_each_pair's_order": {"agree": 5, "disagree": 1}}}, "barrier_eV": {"count": 4, "mean": {"r²SCAN": 1.2, "PBEsol": 1.12, "RPBE": 1.06}, "r²SCAN's_range": [0.63, 2.06], "r²SCAN's_standard_error": 0.31, "methods'_agreement_beyond_0.05_eV": {"on_each_member's_sign": {"agree": 4, "disagree": 0}, "on_each_pair's_order": {"agree": 6, "disagree": 0}}}, "top_over_the_element_eV": {"count": 4, "mean": {"r²SCAN": 0.98, "PBEsol": 0.64, "RPBE": 0.9}, "r²SCAN's_range": [0.27, 1.27], "r²SCAN's_standard_error": 0.24, "methods'_agreement_beyond_0.05_eV": {"on_each_member's_sign": {"agree": 3, "disagree": 1}, "on_each_pair's_order": {"agree": 3, "disagree": 2, "too_close_to_tell": 1}}}}, "voids": [{"cell": 1, "solution_energy_eV": {"r²SCAN": -0.68, "PBEsol": -1.03, "RPBE": -0.75}, "barrier_eV": {"r²SCAN": 0.95, "PBEsol": 0.91, "RPBE": 1.0}, "top_over_the_element_eV": {"r²SCAN": 0.27, "PBEsol": -0.11, "RPBE": 0.25}, "end_over_start_eV": {"r²SCAN": 0.47, "PBEsol": 0.66, "RPBE": 0.54}, "log10_of_the_hop's_rate_per_s": {"100 °C": {"r²SCAN": 0.1, "PBEsol": 0.5, "RPBE": -0.6, "spread": 1.1}, "400 °C": {"r²SCAN": 6.0, "PBEsol": 6.3, "RPBE": 5.6, "spread": 0.7}}, "in_r²SCAN": {"start's_distance_from_the_void_Å": 0.5, "at_the_start": {"neighbours": {"N": {"count": 3, "shortest_Å": 1.6, "mean_Å": 1.66}, "Ti": {"count": 8, "shortest_Å": 2.49, "mean_Å": 2.69}}, "charge_e": null, "moment_μB": 0.0, "atoms_near": "N -0.70 0.84 1.16; N -0.54 -1.57 0.05; N 1.11 0.33 -1.27; Ti 0.91 -1.76 -1.51; Ti 2.59 -0.02 0.12; Ti -1.57 -1.05 1.82; Ti -1.44 2.31 -0.08; Ti -0.23 0.61 -2.66; Ti -2.14 -1.25 -1.25; Ti 1.09 2.02 1.58; Ti 1.06 -2.20 1.36; N -1.94 1.06 -1.78; N 2.26 0.33 2.09; Ti 1.33 2.61 -1.40; N 2.41 -2.19 -0.21; N 2.61 2.01 0.15; N -0.94 -1.33 -2.89; N -0.15 -1.77 2.97; Ti -1.47 1.65 2.82"}, "host_atoms_displaced_over_1_Å_at_the_start": {"N": 1, "Ti": 1}, "rise_in_the_cell's_pressure_on_insertion_GPa": 1.24, "estimated_change_at_a_relaxed_volume_eV": {"solution_energy": -0.03, "barrier": 0.03}, "at_the_top": {"neighbours": {"N": {"count": 4, "shortest_Å": 1.79, "mean_Å": 1.86}, "Ti": {"count": 6, "shortest_Å": 2.43, "mean_Å": 2.73}}, "charge_e": null, "moment_μB": 0.0, "atoms_near": "N -1.36 0.56 -1.02; N -0.08 -1.73 0.56; N 1.56 0.06 -0.98; N -1.16 0.43 1.56; Ti -1.68 -1.57 -0.79; Ti -1.11 2.11 0.52; Ti 1.31 -1.99 -0.97; Ti 1.69 2.21 -0.90; N -0.45 -1.66 -2.43; Ti -1.22 -1.47 2.32; Ti 2.93 -0.28 0.61; Ti 1.55 1.72 2.23; Ti 0.99 -0.10 -3.12; Ti -3.22 0.59 0.00; Ti 1.48 -2.38 1.91; N -0.18 3.42 -0.69; Ti -1.63 0.05 -3.15; N 3.03 1.71 0.72; N 2.51 -0.15 2.52"}, "moving_most_across_the_top": "N, 2.0 Å from the guest", "at_the_end": {"neighbours": {"N": {"count": 3, "shortest_Å": 1.62, "mean_Å": 1.66}, "Ti": {"count": 7, "shortest_Å": 2.39, "mean_Å": 2.64}}, "charge_e": null, "moment_μB": 0.0}, "jump_Å": 2.34, "neighbours_left_behind": 6, "other_atoms_that_moved_over_1_Å": ["Ti 1.7", "N 1.6"], "band": [[0.0, 0.0], [0.1, 0.4], [0.2, 0.35], [0.6, 0.3], [0.6, 0.23], [0.7, 0.4], [0.8], [0.9, 0.48], [1.3, 0.59], [1.9, 0.74], [2.3, 0.45]], "band's_warnings": ["neb_end_point"], "other_bands'_tops_eV": ["0.84", "1.56", "1.56 (unfinished)", "1.56 (unfinished)", "2.73 (unfinished)"], "moved_with_spin": false, "rise_in_the_cell's_pressure_from_start_to_top_GPa": -0.98}}, {"cell": 1, "solution_energy_eV": {"r²SCAN": 0.6, "PBEsol": 0.32, "RPBE": 0.6}, "barrier_eV": {"r²SCAN": 0.63, "PBEsol": 0.55, "RPBE": 0.54}, "top_over_the_element_eV": {"r²SCAN": 1.23, "PBEsol": 0.87, "RPBE": 1.13}, "end_over_start_eV": {"r²SCAN": 0.42, "PBEsol": 0.45, "RPBE": 0.33}, "log10_of_the_hop's_rate_per_s": {"100 °C": {"r²SCAN": 4.4, "PBEsol": 5.5, "RPBE": 5.6, "spread": 1.2}, "400 °C": {"r²SCAN": 8.4, "PBEsol": 9.0, "RPBE": 9.1, "spread": 0.7}}, "in_r²SCAN": {"start's_distance_from_the_void_Å": 1.6, "at_the_start": {"neighbours": {"N": {"count": 3, "shortest_Å": 1.63, "mean_Å": 1.66}, "Ti": {"count": 5, "shortest_Å": 2.32, "mean_Å": 2.56}}, "charge_e": null, "moment_μB": 0.0, "atoms_near": "N -0.81 0.54 1.30; N 0.23 -1.63 0.03; N -0.57 0.92 -1.31; Ti -1.08 -1.08 -1.75; Ti 0.57 -0.42 2.36; Ti -2.32 1.01 -0.21; N 2.45 0.52 -0.77; Ti 1.10 0.82 -2.31; Ti 1.84 -1.65 -1.26; N -2.82 -0.87 -0.58; Ti -0.45 2.44 1.71; N 0.74 -1.12 -2.89; Ti -0.29 3.04 -1.26; Ti -1.17 -2.65 1.62; N 1.41 2.83 1.24; Ti 2.99 1.45 0.95; N -1.70 3.03 0.25; N 2.47 -0.07 2.47; Ti -2.30 0.33 2.63"}, "host_atoms_displaced_over_1_Å_at_the_start": {}, "rise_in_the_cell's_pressure_on_insertion_GPa": 0.7, "estimated_change_at_a_relaxed_volume_eV": {"solution_energy": -0.01, "barrier": 0.0}, "at_the_top": {"neighbours": {"N": {"count": 2, "shortest_Å": 1.61, "mean_Å": 1.62}, "Ti": {"count": 7, "shortest_Å": 2.33, "mean_Å": 2.61}}, "charge_e": null, "moment_μB": 0.0, "atoms_near": "N 0.04 0.91 1.33; N 0.94 -1.23 -0.49; N 0.09 1.04 -1.96; Ti 1.81 -0.24 1.45; Ti -0.38 -0.99 -2.14; Ti -1.78 1.26 -1.15; N -2.07 -0.82 -1.23; Ti 1.04 2.43 0.25; Ti -1.87 0.60 1.82; Ti 2.06 0.52 -1.69; N 2.60 1.15 0.19; Ti -0.67 -2.43 1.64; N -2.23 -1.32 1.57; N 1.01 -1.84 2.64; N -3.14 1.26 0.38; N -1.23 3.16 -0.80; Ti 2.68 -2.24 -0.72"}, "moving_most_across_the_top": "N, 2.2 Å from the guest", "at_the_end": {"neighbours": {"N": {"count": 3, "shortest_Å": 1.64, "mean_Å": 1.66}, "Ti": {"count": 7, "shortest_Å": 2.36, "mean_Å": 2.58}}, "charge_e": null, "moment_μB": 0.0}, "jump_Å": 2.32, "neighbours_left_behind": 6, "other_atoms_that_moved_over_1_Å": ["Ti 1.1"], "band": [[0.0, 0.0], [0.4, 0.11], [0.7, 0.18], [1.2, 0.18], [1.6, 0.11], [2.0, 0.44], [2.3, 0.6], [2.4, 0.5], [2.3, 0.48]], "other_bands'_tops_eV": ["0.60", "0.70", "0.70", "1.21 (unfinished)", "1.21 (unfinished)"], "moved_with_spin": false, "rise_in_the_cell's_pressure_from_start_to_top_GPa": 0.06}}, {"cell": 2, "solution_energy_eV": {"r²SCAN": -0.9, "PBEsol": -1.0, "RPBE": -0.62}, "barrier_eV": {"r²SCAN": 2.06, "PBEsol": 1.94, "RPBE": 1.65}, "top_over_the_element_eV": {"r²SCAN": 1.16, "PBEsol": 0.94, "RPBE": 1.03}, "end_over_start_eV": {"r²SCAN": 1.35, "PBEsol": 1.22, "RPBE": 1.03}, "log10_of_the_hop's_rate_per_s": {"100 °C": {"r²SCAN": -14.9, "PBEsol": -13.4, "RPBE": -9.4, "spread": 5.5}, "400 °C": {"r²SCAN": -2.3, "PBEsol": -1.4, "RPBE": 0.8, "spread": 3.1}}, "host_settled_in_another_run_by_eV": {"r²SCAN": 0.24}, "in_r²SCAN": {"start's_distance_from_the_void_Å": 0.6, "at_the_start": {"neighbours": {"N": {"count": 3, "shortest_Å": 1.65, "mean_Å": 1.69}, "Ti": {"count": 5, "shortest_Å": 2.56, "mean_Å": 2.65}}, "charge_e": null, "moment_μB": 0.0, "atoms_near": "N -1.58 -0.48 -0.13; N 1.32 -0.50 -0.87; N 0.01 1.62 0.68; Ti -1.02 0.80 2.21; Ti -1.96 1.50 -0.78; Ti 2.51 0.41 0.57; Ti 0.85 2.45 -0.86; Ti -1.19 -2.18 1.22; N -0.53 1.74 -2.13; Ti 1.94 -2.34 0.16; Ti 0.80 -2.19 -2.27; N -1.10 -1.75 -2.67; Ti -2.74 -1.07 -1.70; N 0.67 -2.76 1.87; N -2.12 -0.96 2.49; Ti 1.46 -1.16 2.90; Ti -0.43 0.15 -3.43; N -2.84 1.48 1.42; Ti -3.33 -0.37 1.05; Ti 2.63 0.27 -2.31"}, "host_atoms_displaced_over_1_Å_at_the_start": {"N": 1}, "rise_in_the_cell's_pressure_on_insertion_GPa": -0.6, "estimated_change_at_a_relaxed_volume_eV": {"solution_energy": 0.0, "barrier": -0.07}, "at_the_top": {"neighbours": {"N": {"count": 2, "shortest_Å": 1.54, "mean_Å": 1.55}, "Ti": {"count": 6, "shortest_Å": 2.24, "mean_Å": 2.67}}, "charge_e": null, "moment_μB": 0.0, "atoms_near": "N -0.94 1.09 0.54; N 1.29 -0.81 -0.38; Ti -0.66 -1.19 -1.77; N -1.44 -1.78 0.04; Ti -0.12 0.66 2.26; N 0.00 1.00 -2.16; Ti -1.72 1.62 -1.30; Ti 2.01 0.63 -1.80; N 1.79 0.12 2.32; Ti 1.92 -1.79 1.34; Ti -2.95 -0.31 0.36; Ti 3.12 0.40 0.60; Ti -1.78 -2.06 2.02; Ti 1.89 -2.39 -1.50; N 2.58 2.20 -0.40; N -0.91 -0.77 3.26; Ti -0.35 -3.46 -0.10; Ti -2.16 2.34 1.45"}, "moving_most_across_the_top": "the guest", "at_the_end": {"neighbours": {"N": {"count": 3, "shortest_Å": 1.67, "mean_Å": 1.68}, "Ti": {"count": 6, "shortest_Å": 2.22, "mean_Å": 2.53}}, "charge_e": null, "moment_μB": 0.0}, "jump_Å": 3.76, "neighbours_left_behind": 6, "other_atoms_that_moved_over_1_Å": ["N 1.6"], "band": [[0.0, 0.0], [0.6, 0.24], [1.1, 0.58], [1.3, 0.72], [1.3, 0.69], [1.4, 0.66], [1.5, 0.88], [2.0, 1.15], [2.5, 1.26], [3.0, 2.17], [3.8, 1.47]], "other_bands'_tops_eV": ["2.68 (unfinished)", "2.75 (unfinished)", "2.89 (unfinished)", "3.18 (unfinished)", "2.31 (unfinished)"], "moved_with_spin": false, "rise_in_the_cell's_pressure_from_start_to_top_GPa": 1.94}}, {"cell": 2, "solution_energy_eV": {"r²SCAN": 0.1, "PBEsol": -0.22, "RPBE": 0.11}, "barrier_eV": {"r²SCAN": 1.17, "PBEsol": 1.09, "RPBE": 1.07}, "top_over_the_element_eV": {"r²SCAN": 1.27, "PBEsol": 0.87, "RPBE": 1.18}, "end_over_start_eV": {"r²SCAN": 0.43, "PBEsol": 0.48, "RPBE": 0.35}, "log10_of_the_hop's_rate_per_s": {"100 °C": {"r²SCAN": -2.9, "PBEsol": -1.9, "RPBE": -1.5, "spread": 1.4}, "400 °C": {"r²SCAN": 4.4, "PBEsol": 5.0, "RPBE": 5.2, "spread": 0.8}}, "host_settled_by_eV": {"r²SCAN": 0.24}, "in_r²SCAN": {"start's_distance_from_the_void_Å": 0.4, "at_the_start": {"neighbours": {"N": {"count": 3, "shortest_Å": 1.67, "mean_Å": 1.71}, "Ti": {"count": 6, "shortest_Å": 2.33, "mean_Å": 2.5}}, "charge_e": null, "moment_μB": 0.0, "atoms_near": "N 0.68 -1.52 -0.06; N -1.71 -0.18 -0.12; N 1.20 1.09 0.64; Ti -1.14 -1.96 0.54; Ti 1.82 -0.76 1.39; Ti -1.40 0.26 -2.00; Ti -0.09 1.43 2.11; Ti 1.58 -1.11 -1.77; Ti 0.51 2.53 -0.53; N -0.84 2.13 -1.89; N -0.89 2.78 0.84; N 1.98 0.79 -2.26; N -0.24 -1.10 -3.00; Ti 2.98 1.21 -0.41; Ti -3.02 0.06 1.82; Ti -0.74 -0.91 3.35"}, "host_atoms_displaced_over_1_Å_at_the_start": {}, "rise_in_the_cell's_pressure_on_insertion_GPa": 0.46, "estimated_change_at_a_relaxed_volume_eV": {"solution_energy": -0.01, "barrier": -0.01}, "at_the_top": {"neighbours": {"N": {"count": 2, "shortest_Å": 1.53, "mean_Å": 1.55}, "Ti": {"count": 7, "shortest_Å": 2.32, "mean_Å": 2.57}}, "charge_e": null, "moment_μB": 0.0, "atoms_near": "N 1.44 -0.36 -0.38; N -1.26 0.89 0.21; Ti 0.05 1.71 1.57; Ti -2.17 -0.92 0.01; Ti 1.01 -2.33 0.14; Ti 0.55 -0.95 -2.30; Ti 1.78 1.62 -0.94; N -0.07 0.86 -2.45; N -0.99 -2.27 -1.04; N 0.73 0.16 2.59; Ti -1.08 2.07 -1.48; Ti 2.41 0.16 1.50; N 2.12 2.11 1.00; N 0.17 -2.66 1.85; N 0.33 3.13 -0.82; N -2.62 -1.30 1.83; Ti -2.84 1.62 1.25; Ti 3.26 -0.83 -1.05"}, "moving_most_across_the_top": "the guest", "at_the_end": {"neighbours": {"N": {"count": 3, "shortest_Å": 1.58, "mean_Å": 1.62}, "Ti": {"count": 6, "shortest_Å": 2.31, "mean_Å": 2.55}}, "charge_e": null, "moment_μB": 0.0}, "jump_Å": 3.09, "neighbours_left_behind": 6, "other_atoms_that_moved_over_1_Å": [], "band": [[0.0, 0.0], [0.0, -0.02], [0.8, 0.63], [1.1, 0.61], [1.3, 0.89], [1.7, 0.86], [2.3, 1.14], [2.9, 0.56], [3.1, 0.45]], "band's_warnings": ["neb_end_point"], "other_bands'_tops_eV": ["1.14", "1.14", "1.25", "1.25", "1.36 (unfinished)", "1.72 (unfinished)"], "proposed_paths_that_gave_no_band": 1, "moved_with_spin": false, "rise_in_the_cell's_pressure_from_start_to_top_GPa": 0.12}}], "run_times": ["a search for paths on the learned potential PET-MAD-S 1.6 (121 atoms): 6,555 s on 16 vCPUs (AMD EPYC).", "r²SCAN relaxations and elastic bands in our DFT code, for a guest in a void, 11 runs (121 atoms): 36 to 123 s each on one H100.", "searches for saddles and their ends with a learned potential, and not DFT, 5 runs (121 atoms): 111 to 170 s each on one shared H100.", "a search for paths on the learned potential PET-MAD-S 1.6, 2 runs (121 atoms): 1,565 to 2,115 s each on 4 vCPUs (AMD EPYC).", "searches for lower electronic states, and single points in r²SCAN, PBEsol and RPBE, in our DFT code, 5 runs (120 to 121 atoms): 50 to 131 s each on one H100.", "r²SCAN relaxation of an element's crystal in our DFT code (2 atoms): 7 s on 8 vCPUs (AMD EPYC).", "PBEsol relaxation of an element's crystal in our DFT code (2 atoms): 6 s on 8 vCPUs (AMD EPYC).", "RPBE relaxation of an element's crystal in our DFT code (2 atoms): 6 s on 8 vCPUs (AMD EPYC).", "searches for lower electronic states, and single points in r²SCAN, PBEsol and RPBE, in our DFT code, 2 runs (120 atoms): 33 to 42 s each on one H200."]}